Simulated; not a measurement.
{"formula": "Li2Sr5Cl12", "space_group": "C2/m", "property": "refractive index and optical absorption", "method": {"name": "r²SCAN+rVV10 by independent particles, moved to HSE06's gap, without excitons, local fields, phonons or spin–orbit coupling", "program": "dft", "known_error": "In our tests on 54 crystals with direct gaps over 1.2 eV, it missed the refractive index measured below the gap by 3% on average, while Abbe numbers were about a quarter too high, and absorption near the edge was often only half the measured."}, "notes": ["The onsets rest on HSE06's gap, which is too narrow in such halides, and leave out excitons, which lower a real edge and so take back part of that error. In our tests on five, that gap lay from 1.5 eV under the measured edge of absorption to 0.3 above it.", "The remaining notes are on the crystal's structure and ground state.", "The gap of a halide in r²SCAN+rVV10 is typically 25 to 35% too narrow, by our tests."], "values": {"refractive_index_at_long_wavelengths": 1.67, "electronic_permittivity": 2.8, "refractive_index_at_589_nm": 1.69, "refractive_index_at_589_nm_by_polarisation": {"along b": 1.68, "nearly perpendicular to the bc plane": 1.7, "at 9° from c": 1.7}, "birefringence_at_long_wavelengths": 0.015, "birefringence_at_589_nm": 0.016, "abbe_number": 48, "onset_of_direct_absorption_at_1_per_μm_eV": 6.39, "onset_above_band_gap_eV": 0.19, "onset_of_direct_absorption_at_10_per_μm_eV": 7.25, "direct_absorption_at_589_nm_per_μm": 0, "efficiency_of_an_ideal_solar_cell_0.5_μm_thick_by_direct_absorption_percent": 0.0}, "structure": {"cell": {"a": 15.924, "b": 7.329, "c": 9.149, "beta": 106.76}, "sites": [["Li", "4g", 0, 0.226, 0], ["Sr", "2c", 0, 0, 0.5], ["Sr", "4i", 0.313, 0, 0.6583], ["Sr", "4i", 0.3155, 0, 0.1534], ["Cl", "4i", 0.0047, 0, 0.8068], ["Cl", "4i", 0.4992, 0, 0.7954], ["Cl", "8j", 0.1539, 0.2492, 0.5728], ["Cl", "8j", 0.1674, 0.2528, 0.0892]], "relaxed_in": "r²SCAN+rVV10", "starting_structure": "a calculated one from the Alexandria database"}, "ground_state": {"method": "r²SCAN+rVV10", "program": "dft", "energy_above_hull_meV_per_atom": 51, "magnetic_order": "none"}, "notes_on_the_results": {"notes": ["Every transition is moved up by 0.78 eV, which makes the least direct gap 6.24 eV, as in HSE06. The band gap in HSE06 is 6.20 eV, and without phonons nothing is absorbed between the two.", "The transition across r²SCAN+rVV10's least direct gap, at Γ, is weak: its Kane energy 2|p|²/m is 0.95 eV, as a mean over polarisations. That is summed over the 2 transitions within about 0.03 eV of the lowest. The first transition at that point whose mean Kane energy is 1 eV or more lies 0.13 eV higher.", "Some polarisation reaches 1 per μm at 6.30 eV, and at 6.74 eV all of them do, a spread of 0.44 eV. The first polarisation lies along b and the last at 6° from c, 90° apart.", "Up to 13 eV, the mean ε₂, smoothed by 0.1 eV, has a peak of 4.9 at 9.3 eV."]}, "run_times": {"this_property": ["HSE06 single point with band energies (19 atoms, 15 k-points, bands at 5 k-points): 25 s on 16 vCPUs (Intel Xeon).", "r²SCAN+rVV10 single point with independent-particle optics (19 atoms, 36 k-points, 187 bands, k·p interpolation between the k-points): 67 s on 16 vCPUs (Intel Xeon).", "r²SCAN+rVV10 single point with independent-particle optics (19 atoms, 36 k-points, 1 k-point for the optics, 76 empty bands): 27 s on 16 vCPUs (Intel Xeon).", "Together these used 32 vCPU-minutes."]}}